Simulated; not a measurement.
{"formula": "Eu3Pt7B2", "space_group": "R-3m", "property": "relaxed structure and formation energy", "method": {"name": "r²SCAN", "program": "our DFT code", "known_error": "On alloys and other crystals with few anions or none in our tests, it missed measured formation enthalpies by 0.05 eV per atom and volumes by 1.5% on average. Its competing phases and elements may have used any of our builds. Put on one zero, their energies agreed within 0.13 meV per atom in nine of ten, but about one magnetic run in fifty ended in another state."}, "notes": ["A learned potential took the relaxation's first steps, and DFT finished it. No distortion of lower symmetry was looked for, except any that an order of spins or orbitals brings, so the crystal may be unstable against one.", "The hull is built from a list of measured and predicted phases of these elements, in the same method. Most of those were relaxed by a learned potential and then loosely by DFT, which in a few left the potential's cell as it was.", "In our tests the cohesive energies of 22 transition metals missed by 0.4 eV per atom on average, and a compound carries its elements' errors in proportion.", "The states at the Fermi level are averaged over about 0.1 eV.", "A label such as Eu1 counts that element's sites, in the structure's order.", "Our list of phases has no other structure of this formula, so none was compared.", "r²SCAN puts Eu's filled 4f levels too high, which narrows the gap of a compound of divalent Eu or closes it, and its volume can be 5% too small.", "r²SCAN can choose the wrong magnetic order in a metal."], "values": {"formation_energy_eV_per_atom": -0.927, "energy_above_hull_meV_per_atom": 0, "cohesive_energy_eV_per_atom": 5.82, "band_gap_eV": 0.0, "states_at_fermi_level_per_eV_per_atom": 0.56, "unenhanced_sommerfeld_coefficient_mJ_per_K2_per_mol_of_atoms": 1.31, "density_g_per_cm3": 14.99, "volume_Å3_per_atom": 17.02, "magnetic_order": "ferromagnetic", "kind_of_order_is_decided_in_this_method": true, "net_moment_μB_per_formula_unit": 20.78, "formation_energy_with_spin_orbit_eV_per_atom": -0.907, "band_gap_with_spin_orbit_eV": 0.0, "states_at_fermi_level_with_spin_orbit_per_eV_per_atom": null, "dimensions_of_bonding": 3, "is_polar": false, "nearest_neighbours_Å": {"Pt–B": 2.17, "Pt–Pt": 2.75, "Eu–Pt": 3.16}, "neighbours": {"Eu1": "12 Pt at 3.16 Å, 6 B at 3.20 Å and 2 Eu at 3.31 Å", "Eu2": "12 Pt (3 at 3.25, 3 at 3.27 and 6 at 3.31 Å) and 4 Eu (1 at 3.31 and 3 at 3.37 Å)", "Pt1": "6 Pt at 2.82 Å and 6 Eu at 3.25 Å [icosahedron]", "Pt2": "2 B at 2.17 and 2.22 Å (94° apart), 6 Pt at 2.75 to 3.01 Å and 5 Eu (2 at 3.16, 1 at 3.27 and 2 at 3.31 Å)", "B": "6 Pt (3 at 2.17 and 3 at 2.22 Å) and 3 Eu at 3.20 Å"}, "lowest_mixture_of_other_formulas": [{"formula": "EuPt3B", "space_group": "P4mm", "share_of_atoms": 0.417, "formation_energy_eV_per_atom": -0.832, "structure_is_by_analogy": true}, {"formula": "EuPt2B", "space_group": "P6_222", "share_of_atoms": 0.333, "formation_energy_eV_per_atom": -0.892, "structure_is_by_analogy": true}, {"formula": "EuPt2", "space_group": "Fd-3m", "share_of_atoms": 0.25, "formation_energy_eV_per_atom": -1.059, "structure_is_from": "the Materials Project"}], "energy_above_that_mixture_meV_per_atom": -19}, "measured": ["Measured at an unlisted temperature: a = 5.548 Å and c = 22.896 Å (Salamakha et al., Inorganic Chemistry, 2013; COD 4334423). The relaxed volume is 0.4% larger. In the measured cell, the relaxed fractional coordinates put every atom within 0.01 Å of its measured place.", "Measured: volume 16.95 Å³/atom (293 K, diffraction)."], "structure": {"cell": {"a": 5.549, "c": 22.975}, "sites": [["Eu", "3a", 0, 0, 0], ["Eu", "6c", 0, 0, 0.1439], ["Pt", "3b", 0, 0, 0.5], ["Pt", "18h", 0.1655, 0.8345, 0.3988], ["B", "6c", 0, 0, 0.3311]], "relaxed_in": "r²SCAN", "before_relaxation": {"source": "a measured one from the Crystallography Open Database", "space_group": "R-3m", "cell": {"a": 5.548, "c": 22.896}, "sites": [["Eu", "3a", 0, 0, 0], ["Eu", "6c", 0, 0, 0.1441], ["Pt", "3b", 0, 0, 0.5], ["Pt", "18h", 0.1652, 0.8348, 0.3988], ["B", "6c", 0, 0, 0.331]]}}, "notes_on_the_results": {"notes": ["The values with spin–orbit coupling rest on a further run, with no atom moved and the spins started along c. All the others leave it out. In our tests on six compounds, our DFT code and VASP differed by 0.01 eV per atom on average in the coupling's effect on the formation energy. The states vary steeply with energy near the Fermi level, so their average can be far from the density at that level itself.", "The formation energy is relative to distorted bcc Eu (antiferromagnetic in r²SCAN), fcc Pt and α-rhombohedral B.", "The relaxed crystal is itself among the listed phases, one from the Materials Project, and the Materials Project or the COD lists a sample in its space group."]}, "run_times": {"relaxation_and_ground_state": ["Our DFT code, r²SCAN single point, 6 runs (12 atoms, spin-polarised): from 14 s (49 k-points) to 47 s (245 k-points, light settings) on 4 vCPUs (AMD EPYC), summing to 2.9 min.", "Our DFT code, r²SCAN single point, 10 runs (spin-polarised): from 16 s (24 atoms, 121 k-points, light settings) to 1.8 min (24 atoms, 392 k-points) on 16 vCPUs (AMD EPYC), summing to 5.8 min.", "Our DFT code, r²SCAN relaxation, 2 runs (spin-polarised): 22 s (12 atoms, 196 k-points, 5 steps) and 88 s (24 atoms, 392 k-points, 4 steps) on 16 vCPUs (AMD EPYC).", "Our DFT code, r²SCAN single point with band energies (12 atoms, 784 k-points, bands at 150 k-points, spin-polarised): 54 s on 16 vCPUs (AMD EPYC).", "Our DFT code, r²SCAN single point with density of states (12 atoms, 108 k-points, 864-point k-mesh for the density of states, spin-polarised): 13 s on 16 vCPUs (AMD EPYC).", "Our DFT code, r²SCAN+SOC single point with density of states (12 atoms, 108 k-points, 864-point k-mesh for the density of states): 3.2 min on 16 vCPUs (AMD EPYC).", "Together these used 3.4 vCPU-hours."]}}